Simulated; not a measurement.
{"formula": "FeMoO4", "space_group": "P2/c", "property": "surface energy and band edges", "of": {"face": "(0 1 0)", "termination": "2 O, with Mo at 0.44 Å beneath it as cut"}, "method": {"name": "r²SCAN+U (U = 2.5 eV on Fe and 2.7 eV on Mo) on a slab, with HSE06 for the band edges that are marked so", "program": "dft", "known_error": "Magnets with a gap are untested, and on ten faces of other crystals ionisation energies were on average 0.8 eV too low in r²SCAN and 0.4 eV off in HSE06, and up to 1.7 and 1.1 too low. No slab in those tests had a U."}, "notes": ["Those differ slightly, which adds to the error of any difference between the runs, and can by itself fail a check.", "The slab was started in the crystal's magnetic order, and no other was tried at the face.", "The moments are sizes, for each element's outermost atoms, however deep those lie. Each is within a sphere whose radius is about 0.4 of its atom's shortest bond, so a change in that bond at the face changes the value by that alone.", "The cut breaks 17.0 Mo–O (2.17 Å) bonds per nm², for the two new faces together.", "The slab is bare and stoichiometric. A learned potential (PET-OMat) chose its cut and starting positions, from which r²SCAN+U relaxed it, with its middle held. A reconstruction may have been missed.", "The remaining notes are on the crystal's structure and ground state.", "In our tests on oxides, the gap in r²SCAN with a U missed measured ones by 0.5 eV on average, and was about as often too wide as too narrow.", "r²SCAN+U can choose the wrong magnetic order, or give one to a crystal that really has none."], "caution": "Some of these results are doubtful; see the notes after them.", "structure": {"cell": {"a": 4.75, "b": 5.691, "c": 4.95, "beta": 90.4}, "sites": [["Fe", "2e", 0, 0.177, 0.25], ["Mo", "2f", 0.5, 0.6863, 0.25], ["O", "4g", 0.2452, 0.1237, 0.8952], ["O", "4g", 0.2871, 0.3909, 0.437]], "relaxed_in": "r²SCAN+U (U = 2.5 eV on Fe and 2.7 eV on Mo)", "starting_structure": "a calculated one from the Materials Cloud three-dimensional crystals database, as copied in the data set Massive Atomic Diversity", "slab": {"atoms": 72, "thickness_A": 17.1, "surface_cell": {"a": 4.95, "b": 9.5, "gamma": 89.6}}}, "values": {"surface_energy_J_per_m2": 0.58, "ionisation_energy_eV": 6.83, "electron_affinity_eV": 5.72, "ionisation_energy_hse06_eV": 7.06, "electron_affinity_hse06_eV": 5.57, "tensile_surface_stress_averaged_over_directions_N_per_m": -0.1, "outer_atoms_move_out_from_slab_middle_A": {"O": {"least": 0.14, "greatest": 0.83}}, "moment_within_spheres_of_topmost_atoms_μB": {"Fe": 3.35}, "their_moment_within_spheres_in_the_crystal_μB": {"Fe": 3.42}}, "ground_state": {"method": "r²SCAN+U", "program": "dft", "energy_above_hull_meV_per_atom": 10, "magnetic_order": "antiferromagnetic"}, "notes_on_the_results": {"notes": ["Relaxing moves O atoms by up to 1.4 Å, so the values are of a face that has rearranged, and may no longer end as it was cut.", "In HSE06 the crystal and the slab may have their open shells in different states, so its band edges are less sure.", "In the slab's middle, the orbitals that have a U started from the crystal's own filling. Near its faces they went on from a thinner slab's, which had started from that too. The free atoms were slightly shaken. Some or all of the outer Fe ions ended in another filling than the crystal's. The outer ions' other fillings weren't searched, and one may lie lower.", "Another cut of this face, which the learned potential puts about as low or lower, wasn't calculated to the end or failed a check."]}, "run_times": {"this_property": ["The learned potential PET-OMat, first guess at the structure, which DFT may not use (24 atoms): 11 s on 4 vCPUs (AMD EPYC).", "The learned potential PET-OMat, screening and relaxations of candidate slabs, 4 runs: from 90 s (at most 96 atoms, 1 face) to 9.6 min (at most 200 atoms, 4 faces) on 16 vCPUs, summing to 20 min.", "r²SCAN+U relaxation in a fixed cell, 7 runs (spin-polarised): from 2.5 min (24 atoms, 60 k-points, 7 steps) to 13 min (48 atoms, 8 k-points, cell with vacuum, 22 steps) on 16 vCPUs (AMD EPYC), summing to 50 min.", "r²SCAN+U single point, 9 runs (spin-polarised): from 19 s (24 atoms, 75 k-points) to 4.9 min (72 atoms, 15 k-points, cell with vacuum) on 16 vCPUs (AMD EPYC), summing to 13 min.", "r²SCAN+U single point with band energies (72 atoms, 15 k-points, bands at 22 k-points, spin-polarised, cell with vacuum): 6.9 min on 16 vCPUs (AMD EPYC).", "r²SCAN+U single point with band energies (24 atoms, 30 k-points, bands at 1 k-point, spin-polarised): 24 s on 4 vCPUs (AMD EPYC).", "HSE06 single point with band energies (24 atoms, 30 k-points, bands at 2 k-points, spin-polarised): 1.7 min on 16 vCPUs (AMD EPYC).", "PBEsol+U single point, 2 runs (24 atoms, 12 k-points, spin-polarised): 13 s each on 4 vCPUs (AMD EPYC).", "PBEsol+U search for the lowest filling of the orbitals (24 atoms, 12 k-points, spin-polarised, light settings): 50 s on 4 vCPUs (AMD EPYC).", "HSE06 single point with band energies (24 atoms, 30 k-points, bands at 2 k-points, spin-polarised): 4.5 min on 16 vCPUs (AMD EPYC).", "HSE06 single point (48 atoms, 6 k-points, spin-polarised, cell with vacuum): 88 min on 16 vCPUs (AMD EPYC).", "r²SCAN+U relaxation in a fixed cell, with its SCF unconverged (72 atoms, 8 k-points, spin-polarised, cell with vacuum): 36 min on 16 vCPUs (AMD EPYC).", "r²SCAN+U relaxation in a fixed cell (72 atoms, 8 k-points, spin-polarised, cell with vacuum, 9 steps): 2.2 h on 32 vCPUs (AMD EPYC).", "Together these used 129 vCPU-hours.", "These runs were for 4 cuts of its faces together."]}}